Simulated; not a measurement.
{"formula": "Tl4PbTe3", "space_group": "I4/mcm", "property": "the band gap in LAK, TASK, mTASK or HLE17, semilocal stand-ins for a hybrid", "method": {"name": "a meta-GGA made for gaps, starting from the crystal as relaxed in r²SCAN+rVV10", "program": "VASP 6.6.1", "settings": {"functional": "LAK"}, "run_in": "LAK", "in_general": "Each meta-GGA is self-consistent on the ground state's structure and magnetic order, without spin–orbit coupling. Against measured gaps, our mean signed errors for s–p semiconductors and for insulators over 4.5 eV were: TASK +0.1 and −0.5 eV, mTASK +0.4 and +0.5, LAK −0.2 and −2.4, HLE17 −0.3 and −1.7, and r²SCAN −0.6 and −2.5. All were low for oxides with empty d shells, and TASK averaged −0.7 in oxides and fluorides. VASP gives the levels, and our own scripts find the band edges. Any check in GPAW calls Libxc through a wrapper of our own for LAK and HLE17, and makes some of its PAW files afresh."}, "structure": {"cell": {"a": 8.87, "c": 13.137}, "sites": [["Tl", "16l", 0.146, 0.646, 0.1605], ["Pb", "4c", 0, 0, 0], ["Te", "4a", 0, 0, 0.25], ["Te", "8h", 0.3356, 0.8356, 0]], "relaxed_in": "r²SCAN+rVV10", "starting_structure": "a measured one from the Crystallography Open Database"}, "values": {"band_gap_in_LAK_in_eV": 0.61, "excess_of_the_least_direct_gap_over_the_band_gap_in_LAK_in_eV": 0}, "notes_on_the_results": {"notes": ["Band gap in LAK, by VASP, on the structure that r²SCAN+rVV10 gave: 0.61 eV, direct, at Γ.", "Band gap in r²SCAN+rVV10 itself, by our DFT code in the ground state: 0.36 eV, direct, at Γ."]}, "run_times": {"this_calculation": ["VASP, LAK ground state and band-edge search (16 atoms, 75 k-points): 12 min on 16 vCPUs (Intel Xeon)."]}}